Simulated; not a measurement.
{"formula": "Y2W3O12", "space_group": "Pbcn", "property": "point defect", "of": {"defect": "W on Y's site"}, "method": {"name": "r²SCAN supercell at one k-point, searched from several starting structures in PBEsol, relaxed in VASP, given its energies by single points in our DFT code, corrected for its size, and set against HSE06's band edges", "program": "VASP 6.6.1 for the supercells' structures, with our DFT code for their energies, our DFT code for the band edges and the permittivity, and pydefect 0.10.1 for the correction", "known_error": "This sort of defect wasn't checked systematically, but donors' levels deeper than 0.1 eV were 0.4 eV from measured ones on average, and anion vacancies' 0.6 eV; formation energies were 0.5 eV off for Schottky and Frenkel pairs, nearly all in halides, and a like calculation of neutral oxygen vacancies was 0.8 eV off. All those tests but the oxygen vacancies' had VASP's energies for the supercells, and not our DFT code's. The cells weren't relaxed again in our DFT code, which would usually change the energies only slightly. A capture's relaxation and emission peak are more sensitive to that."}, "notes": ["Charges from +3 to −3 were calculated, in a supercell of 68 atoms whose images lie 10.1 Å apart. There, at one mean-value k-point, away from Γ, VASP relaxed 25 defect structures with PBEsol, and then, with r²SCAN, the best at each charge that the defect held. A relaxation stops, often at its first step in the second functional, once it is predicted to gain under 4 meV more in the first or 8 meV in the second, and that gain is counted. One that runs out of steps may have up to 50 meV left. The size correction (after Kumagai and Oba) uses a static permittivity of 5.9 to 6.3 by axis.", "Where W has a partly filled d or f shell, its levels are less sure, since r²SCAN misplaces such a shell.", "The remaining notes are on the crystal's structure and ground state.", "A real form can lie above another if it is made at high pressure or temperature. DFT can also misrank two forms, as r²SCAN puts rutile above anatase, and hcp Co above bcc.", "In a wide-gap oxide of Ti, V, Nb, Ta, Mo or W, the gap in r²SCAN is typically 0 to 15% below the measured edge of absorption, by our tests."], "caution": "Some of these results are doubtful; see the notes after them.", "structure": {"cell": {"a": 14.05, "b": 10.05, "c": 10.158}, "sites": [["Y", "8d", 0.1179, 0.2508, 0.032], ["W", "4c", 0, 0.5256, 0.25], ["W", "8d", 0.143, 0.1085, 0.3844], ["O", "8d", 0.0329, 0.1802, 0.431], ["O", "8d", 0.0616, 0.3727, 0.8646], ["O", "8d", 0.0831, 0.4232, 0.1662], ["O", "8d", 0.139, 0.0658, 0.9121], ["O", "8d", 0.1627, 0.1394, 0.2145], ["O", "8d", 0.236, 0.18, 0.4794]], "relaxed_in": "r²SCAN", "starting_structure": "a calculated one from the Materials Project"}, "values": {"host_band_gap_eV": 6.16, "stable_charges": [3, 2, 1, 0], "further_charges_may_be_stable": true, "transition_levels": [{"charges": "+3/+2", "above_valence_band_eV": 2.04, "below_conduction_band_eV": 4.11}, {"charges": "+2/+1", "above_valence_band_eV": 3.04, "below_conduction_band_eV": 3.12}, {"charges": "+1/0", "above_valence_band_eV": 3.95, "below_conduction_band_eV": 2.2}], "formation_energy_with_fermi_level_at_valence_band_top_eV": {"+3": -6.58, "+2": -4.54, "+1": -1.5, "0": 2.45}, "formation_energy_with_fermi_level_in_mid_gap_eV": 1.58, "growth_for_these_energies": {"favours_the_defect": "most", "chemical_potentials_from_elements_at_0_K_eV": {"W": -1.92, "Y": -6.63}, "in_equilibrium_with": ["solid Y₂WO₆ from the Materials Project", "solid W₉O₂₆ (structure by analogy)"]}, "opposite_growth": {"chemical_potentials_from_elements_at_0_K_eV": {"W": -5.97, "Y": -8.66}, "in_equilibrium_with": ["O₂ gas at 1000 K and 1 bar", "solid Y₂WO₆ from the Materials Project"], "adds_to_formation_energy_eV": 2.03}, "unpaired_electrons": {"+3": 0, "+2": 1, "+1": 2, "0": 3}, "capture_of_a_carrier": {"charge_before": 2, "captures": "electron", "zero_phonon_line_eV": 3.12, "relaxation_energy_eV": 0.66, "mean_phonon_energy_meV": 102, "huang_rhys_factor": null, "classical_barrier_to_nonradiative_capture_eV": null, "emission_peak_if_radiative_eV": 2.46, "emission_width_at_300_K_eV": 0.62}}, "ground_state": {"method": "r²SCAN", "program": "our DFT code", "energy_above_hull_meV_per_atom": 17, "magnetic_order": "none"}, "notes_on_the_results": {"notes": ["Aligned by the mean electrostatic potential, HSE06's valence-band top lies 0.71 eV below r²SCAN's, and its conduction-band bottom 0.42 eV above r²SCAN's, whose gap is 5.02 eV with the supercell's settings. These values leave out spin–orbit coupling, which narrows the ground state's gap by 0.02 eV. Unless it is said below, a deep level stays put while those edges move, so its depth changes by that edge's shift.", "The formation energies and levels are from single points in our DFT code with r²SCAN, at the same k-point, on the structures that VASP relaxed: the perfect cell's and the defect's at charges of +3, +2, +1, 0, −1, −2 and −3. The elements' energies are our DFT code's too, as the chemical potentials are. The structures, the spins, the orbitals that decide which states count and the relaxation that follows a capture are VASP's. So are r²SCAN's own gap and band edges above, and the energy by which the perfect crystal traps a carrier, which therefore compares only roughly with the energies here.", "At a charge of +3, it has 6 O at 1.88 to 1.95 Å, where Y had 6 O at 2.23 to 2.27 Å. At a charge of +2, with one unpaired electron and 76% of the atoms' spin on one W, it has 6 O at 1.91 to 1.99 Å, where Y had 6 O at 2.23 to 2.27 Å. At a charge of +1, with two unpaired electrons and 76% of the atoms' spin on one W, it has 6 O at 1.98 to 2.02 Å, where Y had 6 O at 2.23 to 2.27 Å. At a charge of 0, with three unpaired electrons and 70% of the atoms' spin on one W, it has 6 O at 2.05 Å, where Y had 6 O at 2.23 to 2.27 Å. At a charge of −1, with two unpaired electrons and 73% of the atoms' spin on one W, it has 6 O at 2.04 Å, where Y had 6 O at 2.23 to 2.27 Å.", "At a charge of +2 the defect can capture an electron from the conduction-band bottom, which frees 3.12 eV. The atoms then move, by 1.4 amu^½ Å in mass-weighted distance, and give 0.66 eV to phonons, so the emission peaks at 2.46 eV. Of that relaxation, 0.34 eV is the correction for the cell's size, mostly for the ions' polarisation beyond it. The motion and its forces are only those within the cell. By the forces that set off that motion, the phonons' mean energy is 102 meV. That makes the band 0.61 eV wide at half its height in the cold, and 0.62 eV at 300 K. The classical barrier to capture and the Huang–Rhys factor are too sensitive to the small forces that were left on the initial structure to be given. Any error in HSE06's gap passes into these energies. Stiff modes rule the phonons' mean energy, so a Huang–Rhys factor made from it would be a lower bound. The electron is taken from its band's edge, though by this method it first traps itself in this crystal, by 0.78 eV, which would lower the zero-phonon line by as much. In our tests in GaN, this method's emission peaks were 0.15 to 0.9 eV too low.", "At a charge of −1, but for the move of the conduction-band bottom to HSE06's, electrons are bound hardly more deeply than in the perfect crystal, if at all, and may lie on the host. So that charge isn't counted. Whether a charge more negative than 0 is stable isn't known, since that turns on an energy that this method can't give.", "These numbers aren't settled, and are only for information. With the Fermi level at the valence-band top, the formation energy came out at 8.34 eV at a charge of −1, 14.66 eV at −2 and 21.47 eV at −3. Counted from the valence-band top, the runs put the level (0/−1) at 5.88 eV.", "O₂ is taken as no richer than at 1000 K and 1 bar, and all else is at 0 K. With the Fermi level less than 2.27 eV above the valence-band top its energy is below zero, so it would form until it had pushed the Fermi level back.", "The size correction reaches 2.2 eV, so the energy at a charge of +3 is less sure. Each charge's spin was chosen in PBEsol, at a k-point that splits degenerate levels, so a higher one may be the true one. Places off the site weren't searched at a charge of +3, and so small an ion may lie lower at one. Only the nearest neighbours are listed, so longer bonds may be left out. In such a compound of W, HSE06's gap may be too wide as well as too narrow, and the levels' depths err with it. The edges' error also passes into the formation energies of charged states, and of those with a shallow or localised carrier.", "The remaining notes are on the crystal's structure and ground state.", "The crystal lies 17 meV per atom above another structure of this formula, one built by analogy in space group C2/c."]}, "run_times": {"this_property": ["Our DFT code, r²SCAN single point (68 atoms, 8 k-points): 15 s on 16 vCPUs (AMD EPYC).", "Our DFT code, r²SCAN single point, 8 runs (68 atoms, 1 k-point): from 67 s to 3.7 min (both of those: spin-polarised, charged cell) on 4 vCPUs (Intel Xeon), summing to 16 min.", "Our DFT code, HSE06 single point with band energies (68 atoms, 4 k-points, bands at 3 k-points): 12 min on 32 vCPUs (AMD EPYC).", "Our DFT code, r²SCAN single point with band energies (68 atoms, 18 k-points, bands at 4 k-points): 21 s on 16 vCPUs (AMD EPYC).", "Our DFT code, r²SCAN DFPT Γ-point phonons, permittivity and Born charges with their ground state (68 atoms, 8 k-points, further k-points of its own for the field's response): 7.8 min on 16 vCPUs (AMD EPYC).", "pydefect, finite-size charge corrections, 30 runs: 2 to 4 s each on 4 vCPUs, summing to 86 s.", "Its runs, timed or not, include those on the perfect crystal, and any on an element, but not those behind its hull of competing phases."]}}